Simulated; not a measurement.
{"formula": "KZn2(BO3)Br2", "space_group": "R32", "property": "lattice thermal conductivity", "of": {"temperature_K": 600}, "method": {"name": "the phonons' Boltzmann equation with three-phonon, four-phonon and isotope scattering, and wave-like tunnelling between branches, on forces from r²SCAN", "program": "The DFT code, phono3py 4.13 and FourPhonon 1.3, with our own scripts for the force constants", "known_error": "In our tests near 300 K, some in PBEsol, crystals that were too anharmonic for this method or had imaginary modes came out at 0.3 to 4 times the measured value."}, "notes": ["The crystal is taken as perfectly ordered, and any mixing of its elements on one kind of site, as in a solid solution, would usually lower the conductivity, and greatly if their masses differ widely.", "Wavevectors q are in the reciprocal axes of the conventional cell.", "The remaining notes are on the crystal's structure and ground state.", "The gap in r²SCAN is typically 20 to 30% too narrow, by our tests."], "caution": "Some of these results are doubtful; see the notes after them.", "structure": {"cell": {"a": 4.967, "c": 28.367}, "sites": [["K", "3a", 0, 0, 0], ["Zn", "6c", 0, 0, 0.1917], ["B", "3b", 0, 0, 0.5], ["O", "9e", 0.7234, 0, 0.5], ["Br", "6c", 0, 0, 0.2763]], "relaxed_in": "r²SCAN", "starting_structure": "a calculated one from the Open Quantum Materials Database"}, "values": {"conductivity_W_per_m_K": null}, "ground_state": {"method": "r²SCAN", "program": "dft", "energy_above_hull_meV_per_atom": 0, "magnetic_order": "none"}, "notes_on_the_results": {"notes": ["The conductivity isn't settled, since the calculation gives its phonons a mean width of 12.1% of their frequencies, which is too wide for the method, whose limit is 8%. That width may be the method's error, since the crystal has stiff bonds, with phonons up to 1332 cm⁻¹, and where such bonds swing, as in a molecular ion, this method can overstate four-phonon scattering. Without four-phonon scattering, whose calculated rates are unsure once they are so high, the mean width would be 4.7%. The fitted force constants give no imaginary phonon.", "The solution itself came to 0.59 W/(m K), as a mean over directions. That and the figures below may be far off, and count as no values. In our tests, crystals that were too anharmonic mostly came out at 0.4 to 0.9 times their measured conductivities, but CuI at 4 times. The force constants were fitted to the forces in 158 randomly displaced supercells, with Born charges found by perturbation theory with r²SCAN.", "By direction, the solution came to 0.69 W/(m K) in the plane of a and b, and 0.38 along c.", "The heat capacity is 1.68 MJ/(m³ K). In displacements as large as classical thermal motion's, the cubic forces are 25% of the harmonic ones. The strongest bonds set that figure, which says little of a loosely held atom. Over all the modes, most of which carry little heat, the phonons' widths are on average 12.1% of their frequencies, and would be 4.7% without four-phonon scattering. Four-phonon collisions make 54% of the scattering of those that carry the heat.", "Half of the heat is carried by phonons below 50 cm⁻¹, and nine tenths below 159, in a spectrum that reaches 1332 and whose widest gap runs from 974 to 1260. Half is carried by free paths of over 2.2 nm, in modes that hold 3.0% of the heat capacity. Half is carried by phonons that are faster than 1.6 km/s, and half by those that live longer than 1.2 ps. These medians follow whichever modes still carry the heat, so more scattering can raise them.", "By frequency, in steps of 25 cm⁻¹ from zero, the shares of the heat are 20, 30, 13, 17, 3, 4, 4, 3, 0 and 1%, with 4% above 250. By branch, counted from the lowest at each wavevector, the first 6 carry 15, 14, 17, 6, 8 and 10%, and the other 21 together 30%.", "These are the 8 modes with the largest shares of the heat on this mesh of 1,089 wavevectors, each with its number of equivalent wavevectors, its frequency, speed and lifetime, and their joint share: branch 1 at q = (0, 0, 1/3), ×2, 3 cm⁻¹, 2.1 km/s, 57 ps, 3.1%; branch 3 at q = (0, 0, 1/3), ×2, 13 cm⁻¹, 3.1 km/s, 18 ps, 2.1%; branch 1 at q = (1/11, 0, 0), ×6, 9 cm⁻¹, 1.4 km/s, 14 ps, 1.9%; branch 1 at q = (1/11, 0, 1/3), ×6, 12 cm⁻¹, 1.5 km/s, 11 ps, 1.4%; branch 6 at q = (2/11, 1/11, 1/3), ×12, 76 cm⁻¹, 3.0 km/s, 1.6 ps, 1.1%; branch 1 at q = (0, 1/11, 1/3), ×6, 13 cm⁻¹, 1.6 km/s, 7.3 ps, 1.1%; branch 6 at q = (2/11, 1/11, 2/3), ×12, 76 cm⁻¹, 3.0 km/s, 1.5 ps, 1.0%; branch 2 at q = (0, 0, 1/3), ×2, 8 cm⁻¹, 1.4 km/s, 45 ps, 1.0%. The modes nearest Γ also stand for the longer waves that the mesh misses, so their shares, and those of the lowest frequencies, depend on the mesh. The four-phonon rates are sampled at random, so the lifetime and share of a mode that is scattered mostly that way can be far off.", "It would be 81% higher without four-phonon scattering, the same with one isotope of each element, and 1% lower by relaxation times, which treat every collision as resisting the flow. Tunnelling between modes gives 44% of it, or 0.26 W/(m K), which is left out of the shares of the heat above. Our own correction for the longest sound waves, which phono3py's mesh samples poorly, gives 2% of the conductivity. In grains of 100 nm, whose walls scatter every phonon, it is 0.57 W/(m K), or 97% as much. That includes 0.26 W/(m K) of tunnelling, which was calculated again with the walls' scattering added to the modes' widths. Of the heat in those grains, tunnelling aside, half is carried below 52 cm⁻¹ and nine tenths below 162, and the lowest three branches carry 43%. With tunnelling, the conductivity within such a grain is 0.68 W/(m K) along a, 0.68 along b and 0.35 along c. Tunnelling isn't calculated again for the mean values without four-phonon scattering and with one isotope of each element, but is held at 0.26 W/(m K).", "By the fitted force constants, the lowest optical mode at Γ is 34 cm⁻¹, moving the atoms mostly perpendicular to c, with 38% of its kinetic energy on Br, 32% on Zn, 16% on O and 11% on K; and the lowest mode of the waves that double the cell, at q = (0, 0, 3/2), is 20 cm⁻¹, moving the atoms mostly perpendicular to c, with 37% of its kinetic energy on Zn, 34% on Br and 17% on O. Under 40 cm⁻¹ the fit can be off by tens of cm⁻¹, and can hide a weak instability. A mode can be low because its atoms are heavy, so these shares needn't show which atom is held most loosely.", "At 600 K its phonons are strongly damped. Heat then also shifts their frequencies, which is left out, and can change the value by a third or more. The widths and the four-phonon share may be too high, and the conductivity too low, since the crystal has stiff bonds, with phonons up to 1332 cm⁻¹, and where such bonds swing, as in a molecular ion, this method can overstate four-phonon scattering.", "A separate calculation of its harmonic spectrum, by frozen waves, found no imaginary mode at its own wavevectors."]}, "run_times": {"this_property": ["Drawing of randomly displaced supercells: 1 s on 4 vCPUs (Intel Xeon).", "r²SCAN single point, 146 runs: from 5 s (27 atoms, 6 k-points) to 1.8 min (45 atoms, 4 k-points) on 4 vCPUs, summing to 44 min.", "r²SCAN single point, 16 runs (45 atoms): from 5 s (2×2×2 k-mesh) to 19 s (6 k-points) on 16 vCPUs, summing to 2.4 min.", "r²SCAN DFPT permittivity and Born charges with their ground state (9 atoms, 49 k-points, further k-points of its own for the field's response): 3 s on one H100 GPU.", "phono3py and FourPhonon, phonon Boltzmann transport with three-phonon scattering and randomly sampled four-phonon processes, after a fit of force constants to given forces (9 atoms, 1,089 three-phonon q-points): 3.3 min on 16 vCPUs (AMD EPYC).", "Together these used 4.5 vCPU-hours and 3 s of an H100."]}}